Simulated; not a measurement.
{"formula": "BiVO4", "space_group": "I4_1/amd", "property": "point defect", "of": {"defect": "interstitial H"}, "method": {"name": "DD-RSH-CAM supercell at one k-point, with the atoms held where r²SCAN left them after a search in PBEsol, and corrected for its size", "program": "Our DFT code for the hybrid's energies, with VASP 6.6.1 for the search and the defect's orbitals, our DFT code for the band gap and the permittivities, and pydefect 0.10.1 for the correction", "known_error": "This sort of defect wasn't checked systematically, but donors' levels deeper than 0.1 eV were 0.4 eV from measured ones on average, and anion vacancies' 0.2 eV. Those checks against measurement, and any on this hybrid's levels in the notes, took its energies from VASP, and weren't repeated with our DFT code's, which are used here."}, "notes": ["Charges from +1 to −1 were calculated, in a supercell of 48 atoms whose images lie 9.7 Å apart. There, at one mean-value k-point, away from Γ, VASP relaxed ten defect structures with PBEsol, and then, with r²SCAN, the best at each charge that the defect held. A relaxation stops, often at its first step in the second functional, once it is predicted to gain under 4 meV more in the first or 8 meV in the second, and that gain is counted. One that runs out of steps may have up to 50 meV left. The size correction (after Kumagai and Oba) uses a static permittivity of 49 to 52 by axis.", "Only its likeliest places were calculated, so a lower one may have been missed. Only the nearest neighbours are listed, so longer bonds may be left out.", "The remaining notes are on the crystal's structure and ground state.", "With spin–orbit coupling a gap in r²SCAN is usually too narrow, so it needn't be nearer the real one than the gap without."], "caution": "Some of these results are doubtful; see the notes after them.", "values": {"host_band_gap_eV": 4.68, "stable_charges": [1, 0], "further_charges_may_be_stable": true, "transition_levels": [{"charges": "+1/0", "above_valence_band_eV": 2.32, "below_conduction_band_eV": 2.36}]}, "structure": {"origin_choice": 2, "cell": {"a": 7.303, "c": 6.441}, "sites": [["Bi", "4a", 0, 0.75, 0.125], ["V", "4b", 0, 0.25, 0.375], ["O", "16h", 0, 0.0689, 0.2059]], "relaxed_in": "r²SCAN", "starting_structure": "a measured one from the Crystallography Open Database"}, "ground_state": {"method": "r²SCAN", "program": "our DFT code", "energy_above_hull_meV_per_atom": 0, "magnetic_order": "none"}, "notes_on_the_results": {"notes": ["VASP then ran DD-RSH-CAM on four of the defect's structures and on the perfect cell, with the atoms held. Those are the states that were stable in r²SCAN or might become so, and the hybrid hasn't tested any other charge. The valence-band top is the perfect cell's highest level, moved by r²SCAN's step from its k-point to the true top, and the gap of 4.7 eV is DD-RSH-CAM's by our DFT code. These values leave out spin–orbit coupling, which narrows the ground state's gap by 0.20 eV. DD-RSH-CAM's share of exact exchange falls from 100% at short range to 19% at long range, which is the inverse of the crystal's electronic permittivity, and is half way between at 0.4 Å. Where a band edge is made of d levels whose shell isn't full, DD-RSH-CAM's gap can be far too wide: by 1 to 3 eV in the monoxides from MnO to NiO (Liu et al., 2020, J. Phys.: Condens. Matter 32, 015502). In our tests it is 0.7 eV too wide in TiO₂, whose shell is empty, and in LiCoO₂, whose cobalt has no moment, it is 6.5 eV where HSE06 gives 4.2. Our DFT code then ran each of VASP's DD-RSH-CAM supercells again, with its own PAW files, starting from VASP's spins, and sought no other spin. The hybrid's energies and forces, the potentials for its size corrections and the perfect cell's levels are all our DFT code's. VASP's runs give only the shapes and heights of the defect's orbitals, which decide whether a state counts, and the atoms' shares of the spin.", "As the Fermi level rises through the gap, the defect's charge goes from +1 to 0. (+1/0) lies 2.32 eV above the valence-band top and 2.36 eV below the conduction-band bottom. No negative state was found to be stable in the gap (but no starting structure put a second electron into the first one's distortion).", "Counting from the valence-band top, the study from r²SCAN's energies, in HSE06's gap of 3.7 eV, has (+1/0) at 2.76 eV. That puts (+1/0) 0.98 eV below HSE06's conduction-band bottom. That study's energy at a charge of 0 isn't plain r²SCAN's, whose self-interaction tends to spread a carrier. The trapped electron's energy is taken from its orbital, as calculated in the same structure without that carrier.", "At a charge of +1, it has 1 O at 1.03 Å. At a charge of 0, with one unpaired electron and 92% of the atoms' spin on one V, it has 1 O at 0.98 Å.", "At a charge of 0, DD-RSH-CAM leaves a force of 1.6 eV/Å, net of any in the perfect cell, on an atom, so that state might gain up to some tenths of an eV by relaxing. With self-interaction taken out, the study in r²SCAN traps an electron 0.98 eV from the conduction-band bottom, at a charge of 0. Methods can differ by half an eV or more on such a carrier, even on one structure.", "Another form of this crystal is 1 meV per atom lower, so this one may be unstable to a distortion that this supercell can't hold.", "The remaining notes are on the crystal's structure and ground state.", "Without spin–orbit coupling, a wide gap in r²SCAN of an oxide of Bi is typically within about 10% of the measured edge of absorption."]}, "run_times": {"this_property": ["Our DFT code, r²SCAN DFPT permittivity and Born charges with their ground state (12 atoms, 5×5×5 k-mesh, further k-points of its own for the field's response): 11 s on 16 vCPUs (AMD EPYC).", "Our DFT code, RPA@r²SCAN dielectric matrix at one q-point with its ground state (12 atoms, 4 k-points, 717 empty bands, 150 eV screening cutoff): 14 s on 16 vCPUs (AMD EPYC).", "Our DFT code, DD-RSH-CAM single point (12 atoms, 4×4×4 k-mesh): 27 s on 16 vCPUs (AMD EPYC).", "Our DFT code, DD-RSH-CAM's screened stand-in single point with band energies (12 atoms, 4×4×4 k-mesh, bands at 3 k-points): 51 s on 16 vCPUs (AMD EPYC).", "Our DFT code, r²SCAN single point (12 atoms, 4×4×4 k-mesh): 8 s on 4 vCPUs (AMD EPYC).", "Our DFT code, HSE06 single point with band energies (12 atoms, 4×4×4 k-mesh, bands at 3 k-points): 38 s on 16 vCPUs (AMD EPYC).", "Our DFT code, r²SCAN single point with band energies (12 atoms, 5×5×5 k-mesh, bands at 4 k-points): 7 s on 4 vCPUs (AMD EPYC).", "Our DFT code, r²SCAN DFPT Γ-point phonons, permittivity and Born charges with their ground state (12 atoms, 5×5×5 k-mesh, further k-points of its own for the field's response): 34 s on 16 vCPUs (AMD EPYC).", "pydefect, finite-size charge corrections, 21 runs: 2 to 4 s each on 4 vCPUs, summing to 52 s.", "Our DFT code, DD-RSH-CAM single point of a supercell, 5 runs (1 k-point): from 3.6 min (48 atoms) to 10 min (49 atoms, spin-polarised) on 4 vCPUs (Intel Xeon), summing to 31 min.", "Its runs, timed or not, include those on the perfect crystal, and the semilocal search for the defect's structures."]}}